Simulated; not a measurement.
{"formula": "CaRh2PdGa4", "space_group": "R-3m", "property": "orbital make-up of the electronic states", "method": {"name": "r²SCAN, with Löwdin's projections of the states", "program": "our DFT code", "known_error": "In our tests on 61 crystals, our DFT code and VASP agreed within 0.05 eV on a centre and 1 point on a share nine times in ten, but another choice of orbitals often changes a share by 10 to 60% of itself, and typically moves a centre by 0.1 eV, or by 0.3 for an early metal's d and 0.7 for a metal's p."}, "notes": ["Our DFT code projects the states on free atoms' orbitals, made orthogonal by Löwdin's method, and our own script averages over energy, so counts and shares are approximate.", "A shell's centre is the mean energy of the middle 80% of its filled states, over all its element's atoms, and its marks are the means around their 10% and 90% points. Its count includes its share of the bonds, so a formally empty shell has one too.", "Energies are from the Fermi level, and states are counted down to −12 eV, or −17 for Ga 4s and Ga 4p. A shell may have gaps between its marks, so its centre is a mean and needn't be a level. Weight in a distant band can pull a mark far out, and the centre too.", "Densities of states are of both spins, and are converged to about 5%, except beside narrow peaks and in dips. Those at the Fermi level are averaged over about 0.1 eV, so beside a steep edge they take in its tail.", "The rest of the states lies in shells that aren't named, such as most elements' outer s, or in no orbital, as between the atoms. Most metals' empty p shells aren't projected on, so their neighbours' counts and shares take in part of that weight.", "The empty d shell of Ca is projected on for the shares, and not for the counts.", "The d shell of Ca is wide enough to take in part of the neighbours' states, so its weight at the Fermi level can be too high."], "values": {"filled_shells": {"Rh 4d": {"electrons_per_atom": 8.4, "centre_eV": -2.69, "lower_mark_eV": -5.0, "upper_mark_eV": -1.3}, "Pd 4d": {"electrons_per_atom": 9.2, "centre_eV": -4.1, "lower_mark_eV": -6.3, "upper_mark_eV": -2.1}, "Ga 4s": {"electrons_per_atom": 1.2, "centre_eV": -6.81, "lower_mark_eV": -9.4, "upper_mark_eV": -2.1}, "Ga 4p": {"electrons_per_atom": 2.2, "centre_eV": -3.51, "lower_mark_eV": -7.8, "upper_mark_eV": -0.7}}, "states_at_the_fermi_level_per_eV_per_atom": 0.44, "mean_states_per_eV_per_atom_in_ranges_from_the_fermi_level": {"−1.5 to 0 eV": 0.42, "−0.3 to 0 eV": 0.43, "0 to 0.3 eV": 0.48, "0 to 1.5 eV": 0.41}, "shares_at_the_fermi_level_percent": {"Ga 4p": 38, "Rh 4d": 33, "Ca 3d": 10, "Pd 4d": 7, "Ga 4s": 6, "the rest": 5}, "states_at_the_fermi_level_per_eV_per_atom_of_its_element": {"Ca 3d": 0.35, "Rh 4d": 0.59, "Pd 4d": 0.26, "Ga 4s": 0.052, "Ga 4p": 0.34}}, "structure": {"cell": {"a": 4.213, "c": 26.784}, "sites": [["Ca", "3a", 0, 0, 0], ["Rh", "6c", 0, 0, 0.2304], ["Pd", "3b", 0, 0, 0.5], ["Ga", "6c", 0, 0, 0.1304], ["Ga", "6c", 0, 0, 0.4025]], "relaxed_in": "r²SCAN", "starting_structure": "a calculated one from the Alexandria database"}, "ground_state": {"method": "r²SCAN", "program": "our DFT code", "energy_above_hull_meV_per_atom": 102, "magnetic_order": "none"}, "notes_on_the_results": {"notes": ["Within 1.5 eV of the Fermi level the density of states, per eV and atom and averaged over about 0.1 eV, is highest (0.82) at the lower end of that range. Within 1.5 eV of the Fermi level it is lowest (0.31) at +0.45 eV."]}, "run_times": {"this_property": ["Our DFT code, r²SCAN single point with density of states, 2 runs (8 atoms, 10×10×10 k-mesh, 18×18×18 k-mesh for the density of states): 25 to 33 s each on 16 vCPUs.", "Of these, the runs added for the analysis of the shells (methods run: r²SCAN) used 6.7 vCPU-minutes.", "Of these, the runs added for the analysis of the Fermi level (methods run: r²SCAN) used 8.8 vCPU-minutes.", "A calculation may also rest on runs that weren't added for it."]}}